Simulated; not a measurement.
{"formula": "KHoP4O12", "space_group": "C2/c", "property": "electronic permittivity and Born charges", "method": {"name": "HSE06 perturbation theory, with the ions held, on the structure from r²SCAN", "program": "our DFT code", "known_error": "In our tests of HSE06 on 19 crystals without moments, the electronic permittivity was typically 2% from the measured one, and at worst 35% too low, but no tested crystal had 4f in the core."}, "notes": ["The indices and the reflectance, at normal incidence, hold well below the gap and above the vibrations, and the polarisability is by Clausius and Mossotti's relation. A single permittivity is a mean over directions, and the single index and the reflectance follow from the mean electronic permittivity. The principal indices are listed lowest first, and the birefringence is their spread.", "Tensors have x along a and y in the plane of a and b, and a Born tensor is that of the atom at its site's listed position, with a row for each direction of the field. An element's sites are numbered in the structure's order.", "The structure's stability wasn't tested in HSE06.", "The remaining notes are on the crystal's structure and ground state.", "Ho is calculated as trivalent, with its 4f electrons held in the core, so their moment and levels are left out. Its PAW file is pslibrary's, regenerated with an added f projector that was set by agreement with VASP.", "The gap in r²SCAN is usually too narrow, but the 4f levels that are left out, above all Pr's and Tb's, can really lie inside a wide gap, and make the real one narrower still."], "structure": {"cell": {"a": 7.796, "b": 12.299, "c": 10.398, "beta": 111.1}, "sites": [["K", "4e", 0, 0.1837, 0.25], ["Ho", "4e", 0, 0.8809, 0.25], ["P", "8f", 0.0427, 0.3282, 0.9972], ["P", "8f", 0.2198, 0.4766, 0.4395], ["O", "8f", 0.0561, 0.2414, 0.6018], ["O", "8f", 0.0676, 0.429, 0.91], ["O", "8f", 0.0995, 0.3702, 0.4334], ["O", "8f", 0.1444, 0.01, 0.4176], ["O", "8f", 0.2135, 0.3003, 0.1149], ["O", "8f", 0.2195, 0.0289, 0.6796]], "relaxed_in": "r²SCAN", "starting_structure": "a calculated one from the Materials Project"}, "values": {"electronic_permittivity": 2.54, "refractive_index": 1.59, "principal_refractive_indices": [1.591, 1.593, 1.599], "birefringence": 0.008, "reflectance_below_the_gap": 0.052, "electronic_polarisability_Å3_per_formula_unit": 18.8, "electronic_permittivity_tensor": [[2.55, 0, -0.01], [0, 2.54, 0], [-0.01, 0, 2.54]], "born_charges_e": [{"site": "K", "mean": 1.25, "tensor": [[1.19, 0, 0.01], [0, 1.34, 0], [-0.03, 0, 1.23]]}, {"site": "Ho", "mean": 4.09, "tensor": [[4.09, 0, 0.34], [0, 3.74, 0], [-0.15, 0, 4.45]]}, {"site": "P1", "mean": 3.61, "tensor": [[3.68, -0.09, -0.26], [-0.29, 3.94, 0.27], [0.31, 0.23, 3.21]]}, {"site": "P2", "mean": 3.61, "tensor": [[3.89, 0.31, -0.11], [-0.24, 3.57, 0.36], [-0.27, 0.17, 3.38]]}, {"site": "O1", "mean": -1.65, "tensor": [[-1.24, -0.05, 0.02], [-0.03, -2.0, 0.92], [-0.05, 0.77, -1.7]]}, {"site": "O2", "mean": -1.68, "tensor": [[-1.58, -0.89, 0.16], [-0.93, -2.36, 0.37], [0.09, 0.32, -1.09]]}, {"site": "O3", "mean": -1.8, "tensor": [[-2.4, -1.1, 0.45], [-1.04, -1.96, 0.15], [0.31, 0.12, -1.04]]}, {"site": "O4", "mean": -1.61, "tensor": [[-1.32, -0.18, -0.54], [-0.08, -1.36, -0.43], [-0.32, -0.39, -2.16]]}, {"site": "O5", "mean": -1.57, "tensor": [[-1.73, 0.01, -0.59], [0.12, -1.25, 0.07], [-0.64, -0.08, -1.74]]}, {"site": "O6", "mean": -1.59, "tensor": [[-1.94, 0.24, 0.71], [0.32, -1.12, -0.23], [0.65, -0.2, -1.7]]}]}, "ground_state": {"method": "r²SCAN", "program": "our DFT code", "energy_above_hull_meV_per_atom": 0, "magnetic_order_without_4f_moments": "none"}, "run_times": {"this_property": ["Our DFT code, HSE06 single point (36 atoms, 9 k-points): 59 s on 16 vCPUs (AMD EPYC).", "Our DFT code, HSE06 DFPT permittivity and Born charges with their ground state (36 atoms, 9 k-points): 6.2 min on 16 vCPUs (AMD EPYC).", "Together these used 1.9 vCPU-hours."]}}